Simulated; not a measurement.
{"formula": "K3Y2USe6", "space_group": "C2/m", "property": "refractive index and optical absorption", "method": {"name": "r²SCAN+rVV10 by independent particles, moved to HSE06's gap, without excitons, local fields, phonons or spin–orbit coupling", "program": "dft", "known_error": "In our test on PbTe, whose gap spin–orbit coupling nearly closes, this method falsely made it a solar cell of 28% efficiency."}, "notes": ["Spin–orbit coupling, which is left out, splits a partly filled f shell, and may change the gap and this spectrum markedly.", "The onsets share the error of HSE06's gap. We have no test on such magnets, and in our tests on four magnetic dioxides of actinides HSE06 missed the measured gap by 0.3 eV on average.", "Coordinates of k are in the reciprocal axes of the conventional cell.", "The remaining notes are on the crystal's structure and ground state.", "A partly filled 5f shell has several states in r²SCAN, and a calculation can end in one that is up to 0.1 eV per atom above the lowest, with another gap and another ranking of the magnetic orders.", "The ground state's moments on uranium are the spins alone, without the orbital moments that spin–orbit coupling brings. The real moments on uranium, and their order, may be quite different, or they may vanish.", "r²SCAN puts the filled 5f levels of uranium too high and the empty ones too low, so the real gap may be much wider than r²SCAN's.", "The ground state's two gaps alone don't show whether spin–orbit coupling has inverted the bands.", "With spin–orbit coupling a gap in r²SCAN+rVV10 is usually too narrow, unless the bands are inverted, so it needn't be nearer the real one than the gap without.", "r²SCAN+rVV10 can choose the wrong magnetic order, or give one to a crystal that really has none."], "caution": "Some of these results are doubtful; see the notes after them.", "structure": {"cell": {"a": 7.319, "b": 12.677, "c": 7.945, "beta": 107.89}, "sites": [["K", "2a", 0, 0, 0], ["K", "4g", 0, 0.3346, 0], ["Y", "4h", 0, 0.1668, 0.5], ["U", "2d", 0, 0.5, 0.5], ["Se", "4i", 0.2294, 0, 0.7097], ["Se", "8j", 0.2403, 0.3298, 0.71]], "relaxed_in": "r²SCAN+rVV10", "starting_structure": "a calculated one from the Alexandria database"}, "values": {"refractive_index_at_long_wavelengths": 2.36, "electronic_permittivity": 5.59, "refractive_index_at_589_nm": 2.11, "refractive_index_at_589_nm_by_polarisation": {"along b": 2.08, "at 3° from a": 2.08, "nearly perpendicular to the ab plane": 2.18}, "birefringence_at_long_wavelengths": 0.255, "birefringence_at_589_nm": 0.103, "abbe_number": null, "onset_of_direct_absorption_at_1_per_μm_eV": 1.23, "onset_above_band_gap_eV": 0.05, "onset_of_direct_absorption_at_10_per_μm_eV": 4.03, "direct_absorption_at_589_nm_per_μm": 2.9, "efficiency_of_an_ideal_solar_cell_0.5_μm_thick_by_direct_absorption_percent": 29.0}, "ground_state": {"method": "r²SCAN+rVV10", "program": "dft", "energy_above_hull_meV_per_atom": 4, "magnetic_order": "ferromagnetic", "kind_of_order_is_decided_in_this_method": false}, "notes_on_the_results": {"notes": ["Spin–orbit coupling takes much of r²SCAN+rVV10's gap, so this spectrum, which lacks it, may be far from the real one.", "Every transition is moved up by 0.90 eV, which makes the least direct gap 1.23 eV, as in HSE06. The band gap in HSE06 is 1.17 eV, and without phonons nothing is absorbed between the two.", "The transition across r²SCAN+rVV10's least direct gap, at the zone-boundary point k = (0, 1, 0), is weak: its Kane energy 2|p|²/m is 0.17 eV, as a mean over polarisations. That is summed over the 2 transitions within about 0.03 eV of the lowest. The first transition at that point whose mean Kane energy is 1 eV or more lies 2.65 eV higher.", "The polarisations' onsets lie close together: their spread, from where one reaches 1 per μm to where all do, is 0.03 eV.", "Up to 8 eV, the mean ε₂, smoothed by 0.1 eV, has peaks of 2.4 at 1.5 eV, 0.65 at 2.5 eV, 7.1 at 4.6 eV and 7.3 at 7.1 eV.", "Light of 589 nm lies above the direct gap, so the index there is the real part of a complex one, which we haven't tested and which can change fast with the wavelength. The mean index rises by 0.1329 from 656 to 486 nm, for an Abbe number of 8.4, which doesn't count, since the crystal absorbs at or near those wavelengths.", "The mean indices, the absorption, its onsets and the efficiency are from n and k averaged over the three principal polarisations, whose permittivities are the eigenvalues of the complex tensor. The electronic permittivity is the mean of those eigenvalues in the static limit, and so needn't be the mean index squared. At 589 nm the three polarisations have indices of 2.08, 2.08 and 2.18, and coefficients 4πk/λ of 3.7, 3.7 and 1.4 per μm. Where the polarisations differ much, a real film or powder can be far from their mean, depending on its grains' size and orientation.", "Sunlight (AM1.5G) offers 41.3 mA/cm² above the band gap of 1.17 eV, of which a film 500 nm thick on a mirror, with no reflection at its front, absorbs 36.0 by direct transitions. With only the radiative loss of a perfect absorber with that gap, a film's efficiency would be 29.0%. That is as uncertain as the absorption near the edge.", "The shift exceeds the gap that it corrects, so the strength of the absorption near the edge is uncertain. Where that absorption is strong, the index is uncertain too, even at long wavelengths. A first run for the spectrum, which isn't listed, settled in another electronic state. It was repeated from the ground state's saved density, and its time includes finding that density again. That density is from an SCF without the optical output, with a smearing of 0.05 eV, starting moments of up to 2.70 μB (the ground state's reach 2.70) and the setting mixing: {negative_modes: turned}. The listed iterations are the optical run's alone. The same happened to the run for the transitions at the least direct gap. In a magnet one shift for all transitions is crude, and those within an ion's own shell, which colour many such crystals, are missing. With uranium, spin–orbit coupling could lower the edge by anything from almost nothing to about 1.2 eV, and no value from this spectrum is corrected for that. If p, d or f levels of uranium form a band edge, spin–orbit coupling mixes them, which can brighten a weak or forbidden transition, though not one that parity forbids. r²SCAN+rVV10 misplaces the f levels of uranium, so the transitions from or to them are unreliable.", "The remaining notes are on the crystal's structure and ground state.", "The magnetic order is undecided, since the lowest states are too close to rank with confidence.", "The gap depends on the order: in r²SCAN+rVV10 and on the same k-points, another state, with opposed spins and no net moment, has a gap that is 0.10 eV wider."]}, "run_times": {"this_property": ["HSE06 single point with band energies, 2 runs (12 atoms, 3×3×3 k-mesh, bands at 8 k-points, spin-polarised): 11 to 12 min each on 16 vCPUs (Intel Xeon).", "PBEsol+U single point, 2 runs (12 atoms, 8 k-points, spin-polarised): 11 to 34 s each on 4 vCPUs (Intel Xeon).", "PBEsol+U search for the lowest filling of the orbitals (12 atoms, 8 k-points, spin-polarised, light settings): 2.8 min on 4 vCPUs (Intel Xeon).", "r²SCAN+rVV10 single point with independent-particle optics, 2 runs (12 atoms, 192 k-points, spin-polarised): 6.1 min (1 k-point for the optics, 38 empty bands) and 37 min (84 empty bands, k·p interpolation between the k-points) on 16 vCPUs (Intel Xeon).", "Together these used 18 vCPU-hours."]}}